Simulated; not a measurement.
{"formula": "C12H12CdCl2N2O2", "space_group": "P-1", "property": "electric field gradients and quadrupole couplings", "method": {"name": "r²SCAN+rVV10", "program": "dft", "known_error": "In our tests on 74 crystals, 83 quadrupole couplings of various elements lay typically 10% from the measured ones, and within 25% four times in five, though small ones can be far off."}, "notes": ["The gradients are for atoms at rest. Vzz is the tensor's principal value of largest size. A coupling is the size of eQVzz/h, for the isotope's tabulated quadrupole moment Q (Stone, IAEA, INDC(NDS)-0833, 2021). A site's number counts its element's sites in the structure's order.", "Our tests had no ²H, and no ¹⁴N in a molecule. Where water or a CH₃, NH₃ or NH₄ group turns, a measured coupling is an average, and can be far smaller.", "The remaining notes are on the crystal's structure and ground state.", "The gap in r²SCAN+rVV10 is typically 20 to 30% too narrow, by our tests."], "caution": "Some of these results are doubtful; see the notes after them.", "structure": {"cell": {"a": 3.853, "b": 7.893, "c": 9.94, "alpha": 84.09, "beta": 82.65, "gamma": 83.68}, "sites": [["N", "2i", 0.0152, 0.2154, 0.8044], ["H", "2i", 0.0288, 0.6018, 0.0533], ["H", "2i", 0.0793, 0.9075, 0.6972], ["H", "2i", 0.1955, 0.5969, 0.766], ["H", "2i", 0.184, 0.41, 0.3173], ["H", "2i", 0.4068, 0.6062, 0.1332], ["H", "2i", 0.3437, 0.7023, 0.5309], ["Cd", "1a", 0, 0, 0], ["C", "2i", 0.0201, 0.5129, 0.7345], ["C", "2i", 0.1206, 0.6152, 0.1507], ["C", "2i", 0.1922, 0.2409, 0.6866], ["C", "2i", 0.2687, 0.9464, 0.6127], ["C", "2i", 0.3564, 0.1147, 0.5943], ["C", "2i", 0.4128, 0.8327, 0.519], ["O", "2i", 0.2223, 0.4048, 0.6365], ["Cl", "2i", 0.4186, 0.178, 0.1001]], "relaxed_in": "r²SCAN+rVV10", "starting_structure": "a measured one from the Crystallography Open Database"}, "values": {"sites": {"N": {"Vzz_1e21_V_per_m2": -4.92, "asymmetry": 0.88, "isotope": "14N", "quadrupole_coupling_size_MHz": 2.43, "highest_NQR_line_MHz": 2.36}, "H1": {"Vzz_1e21_V_per_m2": 2.7, "asymmetry": 0.04, "isotope": "2H", "quadrupole_coupling_size_MHz": 0.187, "highest_NQR_line_MHz": 0.142}, "H2": {"Vzz_1e21_V_per_m2": 2.79, "asymmetry": 0.07, "isotope": "2H", "quadrupole_coupling_size_MHz": 0.192, "highest_NQR_line_MHz": 0.147}, "H3": {"Vzz_1e21_V_per_m2": 2.65, "asymmetry": 0.06, "isotope": "2H", "quadrupole_coupling_size_MHz": 0.183, "highest_NQR_line_MHz": 0.14}, "H4": {"Vzz_1e21_V_per_m2": 2.71, "asymmetry": 0.05, "isotope": "2H", "quadrupole_coupling_size_MHz": 0.187, "highest_NQR_line_MHz": 0.143}, "H5": {"Vzz_1e21_V_per_m2": 2.78, "asymmetry": 0.04, "isotope": "2H", "quadrupole_coupling_size_MHz": 0.192, "highest_NQR_line_MHz": 0.146}, "H6": {"Vzz_1e21_V_per_m2": 2.85, "asymmetry": 0.06, "isotope": "2H", "quadrupole_coupling_size_MHz": 0.197, "highest_NQR_line_MHz": 0.151}, "Cd": {"Vzz_1e21_V_per_m2": 2.64, "asymmetry": 0.75}, "C1": {"Vzz_1e21_V_per_m2": 4.88, "asymmetry": 0.15}, "C2": {"Vzz_1e21_V_per_m2": 2.77, "asymmetry": 0.34}, "C3": {"Vzz_1e21_V_per_m2": -3.5, "asymmetry": 0.3}, "C4": {"Vzz_1e21_V_per_m2": 3.33, "asymmetry": 0.16}, "C5": {"Vzz_1e21_V_per_m2": 2.17, "asymmetry": 0.87}, "C6": {"Vzz_1e21_V_per_m2": 3.03, "asymmetry": 0.16}, "O": {"Vzz_1e21_V_per_m2": 15.9, "asymmetry": 0.66, "isotope": "17O", "quadrupole_coupling_size_MHz": 9.85, "highest_NQR_line_MHz": 2.76}, "Cl": {"Vzz_1e21_V_per_m2": -7.89, "asymmetry": 0.5, "Vzz_axis": "towards a neighbouring H", "isotope": "35Cl", "quadrupole_coupling_size_MHz": 15.6, "highest_NQR_line_MHz": 8.11}}}, "ground_state": {"method": "r²SCAN+rVV10", "program": "dft", "energy_above_hull_meV_per_atom": 215, "magnetic_order": "none"}, "notes_on_the_results": {"notes": ["By Löwdin's projections, Cl's p orbital along the axis of Vzz holds 1.96 electrons, and the two across it 1.87 each on average. These counts move charge from anions to cations, so they compare only between sites with like neighbours, and to about 0.03 electron. In our tests an imbalance of under 0.2 electron followed the gradient poorly.", "Where the asymmetry is near 1, Vzz's sign and axis say little."]}, "run_times": {"this_property": ["r²SCAN+rVV10 single point with electric field gradients (31 atoms, 144 k-points): 13 s on 16 vCPUs (AMD EPYC).", "r²SCAN+rVV10 single point (31 atoms, 144 k-points): 19 s on 16 vCPUs (AMD EPYC).", "Together these used 8.5 vCPU-minutes."]}}